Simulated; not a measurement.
{"formula": "HfTi3Sb2", "space_group": "Pmc2_1", "property": "altermagnetism and spin splitting", "method": {"name": "r²SCAN", "program": "dft", "known_error": "Its classing of a given order agreed with a second analysis for all 137 antiferromagnets in our tests, so it is as sure as the calculated order and structure."}, "notes": ["The values leave out spin–orbit coupling."], "caution": "The crystal's structure or ground state is in some doubt; see the notes after the results.", "values": {"is_altermagnet": false, "largest_spin_moment_within_a_sphere_μB": 0.47}, "structure": {"cell": {"a": 3.756, "b": 8.75, "c": 7.12}, "sites": [["Hf", "2a", 0, 0.0783, 0], ["Ti", "2a", 0, 0.3151, 0.4378], ["Ti", "2b", 0.5, 0.1872, 0.6893], ["Ti", "2b", 0.5, 0.4244, 0.1242], ["Sb", "2a", 0, 0.3884, 0.8246], ["Sb", "2b", 0.5, 0.1212, 0.3017]], "relaxed_in": "r²SCAN", "starting_structure": "a calculated one from the Alexandria database"}, "ground_state": {"method": "r²SCAN", "program": "dft", "energy_above_hull_meV_per_atom": 24, "magnetic_order": "antiferromagnetic"}, "notes_on_the_results": {"notes": ["In the calculated order, spins are opposed in all of the Ti2–Ti2 pairs at 3.76 Å and in all at 4.84 Å. An element's sites are numbered as they come in the structure. The real crystal's pattern can be another.", "It isn't an altermagnet, since a translation takes one spin's atoms to the other's, which makes the two spins' bands the same at every k-point. None of the orders that were searched is one.", "The remaining notes are on the crystal's structure and ground state.", "DFT often gives a metal weak moments that the real one lacks, so this one's may not be real."]}}